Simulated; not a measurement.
{"series": "Permittivity and gap: a (111) superlattice of perovskite BaTiO₃ and CaTiO₃, stress-free", "what_changes": "the number of planes of each", "about": "These values are gathered from the members' own records, and the series may have further members that aren't given here. A pair of members is compared in the methods that have both. The methods disagree on it if two put it in opposite orders, each by more than any stated margin, and it's otherwise too close to tell if one is within that margin. Signs are counted likewise. A percentage is null where the mean size is within the margin. Agreement between methods doesn't show that they're right.", "quantities": [{"quantity": "1000 over the mean static permittivity", "methods_and_checks": [{"for": ["BaTiO₃ alone"], "about": "DFT in VASP at 0 K, in small ordered cells, from structures that the learned potential PET-MAD proposed. Each functional has its own relaxations. A ferroelectric cell's permittivity is that of one frozen domain. So a dopant or strain that makes it more polar can lower it here, and yet raise it at room temperature, by bringing the Curie point nearer. No such permittivity has a check against measurements. Of the checks against measurements that bear on such cells, r²SCAN+rVV10 passed 2 and missed 2, as the members' records say."}, {"for": ["3 and 1", "1 and 1", "2 and 2"], "about": "DFT in VASP at 0 K, in small ordered cells, from structures that the learned potential PET-MAD proposed. Each functional has its own relaxations. A ferroelectric cell's permittivity is that of one frozen domain. So a dopant or strain that makes it more polar can lower it here, and yet raise it at room temperature, by bringing the Curie point nearer. No such permittivity has a check against measurements. Of the checks against measurements that bear on such cells, r²SCAN+rVV10 passed 2 and missed 2, as the members' records say. None was of a superlattice."}], "members": [{"member": "BaTiO₃ alone", "note": "By formal charges, its ions' shifts give a polarisation in µC/cm² of 23.4 in r²SCAN+rVV10, 22.7 in PBEsol and 17.7 in the LDA. Its own record lists a doubt.", "r²SCAN+rVV10": 20.5, "PBEsol": 17.9, "LDA": 11.2}, {"member": "3 and 1", "note": "By formal charges, its ions' shifts give a polarisation in µC/cm² of 29.8 in r²SCAN+rVV10, 31.7 in PBEsol and 26.9 in the LDA. Its own record lists a doubt.", "r²SCAN+rVV10": 5.3, "PBEsol": 6.9, "LDA": 7.1}, {"member": "1 and 1", "note": "By formal charges, its ions' shifts give a polarisation in µC/cm² of 30.5 in r²SCAN+rVV10, 32.6 in PBEsol and 29.4 in the LDA. Its own record lists a doubt.", "r²SCAN+rVV10": 17.5, "PBEsol": 18.6, "LDA": 17.3}, {"member": "2 and 2", "note": "By formal charges, its ions' shifts give a polarisation in µC/cm² of 25.1 in r²SCAN+rVV10, 27.8 in PBEsol and 23.6 in the LDA. Its own record lists a doubt.", "r²SCAN+rVV10": 13.6, "PBEsol": 14.7, "LDA": 12.9}], "agreement": {"margin": 0.4, "all methods": {"on_each_member's_sign": {"agree": 4, "disagree": 0}, "on_each_pair's_order": {"agree": 4, "disagree": 2}}, "PBEsol against r²SCAN+rVV10": {"on_each_member's_sign": {"agree": 4, "disagree": 0}, "on_each_pair's_order": {"agree": 5, "disagree": 1}, "mean_difference": 0.3, "mean_absolute_difference_as_percent_of_the_mean_size": 11.2, "mean_absolute_difference_in_changes_between_members_as_percent_of_their_mean_size": 25.5}, "LDA against r²SCAN+rVV10": {"on_each_member's_sign": {"agree": 4, "disagree": 0}, "on_each_pair's_order": {"agree": 4, "disagree": 2}, "mean_difference": -2.1, "mean_absolute_difference_as_percent_of_the_mean_size": 21.1, "mean_absolute_difference_in_changes_between_members_as_percent_of_their_mean_size": 68.3}}}, {"quantity": "the gap, in eV", "methods_and_checks": [{"for": ["BaTiO₃ alone"], "about": "DFT in VASP at 0 K, in small ordered cells, from structures that the learned potential PET-MAD proposed. Each functional has its own relaxations, but for the hybrids and any G₀W₀, which are on the r²SCAN+rVV10 structures. Of the checks against measurements that bear on such cells, HSE06 passed 1 and missed none, as the members' records say."}, {"for": ["3 and 1", "1 and 1", "2 and 2"], "about": "DFT in VASP at 0 K, in small ordered cells, from structures that the learned potential PET-MAD proposed. Each functional has its own relaxations, but for the hybrids and any G₀W₀, which are on the r²SCAN+rVV10 structures. Of the checks against measurements that bear on such cells, HSE06 passed 1 and missed none, as the members' records say. None was of a superlattice."}], "members": [{"member": "BaTiO₃ alone", "note": "Its own record lists a doubt.", "r²SCAN+rVV10": 2.75, "PBEsol": 2.32, "LDA": 2.13, "HSE06": 3.87, "dielectric-dependent hybrid": 3.88, "G₀W₀": 4.3}, {"member": "3 and 1", "note": "Its own record lists a doubt.", "r²SCAN+rVV10": 2.37, "PBEsol": 2.0, "LDA": 1.97, "HSE06": 3.5, "dielectric-dependent hybrid": 3.48}, {"member": "1 and 1", "note": "Its own record lists a doubt.", "r²SCAN+rVV10": 2.99, "PBEsol": 2.65, "LDA": 2.56, "HSE06": 4.13, "dielectric-dependent hybrid": 4.14}, {"member": "2 and 2", "note": "Its own record lists a doubt.", "r²SCAN+rVV10": 2.83, "PBEsol": 2.49, "LDA": 2.38, "HSE06": 3.96, "dielectric-dependent hybrid": 3.93}], "agreement": {"margin": 0.02, "all methods": {"on_each_member's_sign": {"agree": 4, "disagree": 0}, "on_each_pair's_order": {"agree": 6, "disagree": 0}}, "PBEsol against r²SCAN+rVV10": {"on_each_member's_sign": {"agree": 4, "disagree": 0}, "on_each_pair's_order": {"agree": 6, "disagree": 0}, "mean_difference": -0.37, "mean_absolute_difference_as_percent_of_the_mean_size": 13.5, "mean_absolute_difference_in_changes_between_members_as_percent_of_their_mean_size": 15.5}, "LDA against r²SCAN+rVV10": {"on_each_member's_sign": {"agree": 4, "disagree": 0}, "on_each_pair's_order": {"agree": 6, "disagree": 0}, "mean_difference": -0.475, "mean_absolute_difference_as_percent_of_the_mean_size": 17.4, "mean_absolute_difference_in_changes_between_members_as_percent_of_their_mean_size": 35.1}, "HSE06 against r²SCAN+rVV10": {"on_each_member's_sign": {"agree": 4, "disagree": 0}, "on_each_pair's_order": {"agree": 6, "disagree": 0}, "mean_difference": 1.13, "mean_absolute_difference_as_percent_of_the_mean_size": 41.3, "mean_absolute_difference_in_changes_between_members_as_percent_of_their_mean_size": 3.1}, "dielectric-dependent hybrid against r²SCAN+rVV10": {"on_each_member's_sign": {"agree": 4, "disagree": 0}, "on_each_pair's_order": {"agree": 6, "disagree": 0}, "mean_difference": 1.12, "mean_absolute_difference_as_percent_of_the_mean_size": 41.0, "mean_absolute_difference_in_changes_between_members_as_percent_of_their_mean_size": 8.8}}}, {"quantity": "1000 over the static permittivity normal to the layers", "methods_and_checks": ["DFT in VASP at 0 K, in small ordered cells, from structures that the learned potential PET-MAD proposed. Each functional has its own relaxations. A ferroelectric cell's permittivity is that of one frozen domain. So a dopant or strain that makes it more polar can lower it here, and yet raise it at room temperature, by bringing the Curie point nearer. No such permittivity has a check against measurements. Of the checks against measurements that bear on such cells, r²SCAN+rVV10 passed 2 and missed 2, as the members' records say. None was of a superlattice."], "members": [{"member": "3 and 1", "note": "By formal charges, its ions' shifts give a polarisation in µC/cm² of 29.8 in r²SCAN+rVV10, 31.7 in PBEsol and 26.9 in the LDA. Its own record lists a doubt.", "r²SCAN+rVV10": 5.5, "PBEsol": 7.3, "LDA": 6.7}, {"member": "1 and 1", "note": "By formal charges, its ions' shifts give a polarisation in µC/cm² of 30.5 in r²SCAN+rVV10, 32.6 in PBEsol and 29.4 in the LDA. Its own record lists a doubt.", "r²SCAN+rVV10": 15.7, "PBEsol": 16.7, "LDA": 16.0}, {"member": "2 and 2", "note": "By formal charges, its ions' shifts give a polarisation in µC/cm² of 25.1 in r²SCAN+rVV10, 27.8 in PBEsol and 23.6 in the LDA. Its own record lists a doubt.", "r²SCAN+rVV10": 19.8, "PBEsol": 21.7, "LDA": 15.8}], "agreement": {"margin": 0.4, "all methods": {"on_each_member's_sign": {"agree": 3, "disagree": 0}, "on_each_pair's_order": {"agree": 2, "disagree": 0, "too_close_to_tell": 1}}, "PBEsol against r²SCAN+rVV10": {"on_each_member's_sign": {"agree": 3, "disagree": 0}, "on_each_pair's_order": {"agree": 3, "disagree": 0}, "mean_difference": 1.57, "mean_absolute_difference_as_percent_of_the_mean_size": 11.5, "mean_absolute_difference_in_changes_between_members_as_percent_of_their_mean_size": 6.3}, "LDA against r²SCAN+rVV10": {"on_each_member's_sign": {"agree": 3, "disagree": 0}, "on_each_pair's_order": {"agree": 2, "disagree": 0, "too_close_to_tell": 1}, "mean_difference": -0.833, "mean_absolute_difference_as_percent_of_the_mean_size": 13.4, "mean_absolute_difference_in_changes_between_members_as_percent_of_their_mean_size": 36.4}}}, {"quantity": "the permittivity between fields of ±1 MV/cm normal to the layers", "methods_and_checks": ["DFT in VASP at 0 K, in small ordered cells, from structures that the learned potential PET-MAD proposed. Each functional has its own relaxations. Of the checks against measurements that bear on such cells, r²SCAN+rVV10 passed none and missed 1, as the members' records say. None was of a superlattice."], "members": [{"member": "3 and 1", "note": "Its own record lists a doubt.", "r²SCAN+rVV10": 164.0, "PBEsol": 140.0, "LDA": 153.0}, {"member": "1 and 1", "note": "Its own record lists a doubt.", "r²SCAN+rVV10": 65.1, "PBEsol": 60.8, "LDA": 64.0}, {"member": "2 and 2", "note": "Its own record lists a doubt.", "r²SCAN+rVV10": 51.6, "PBEsol": 46.9, "LDA": 68.0}], "agreement": {"margin": 4.2, "all methods": {"on_each_member's_sign": {"agree": 3, "disagree": 0}, "on_each_pair's_order": {"agree": 2, "disagree": 0, "too_close_to_tell": 1}}, "PBEsol against r²SCAN+rVV10": {"on_each_member's_sign": {"agree": 3, "disagree": 0}, "on_each_pair's_order": {"agree": 3, "disagree": 0}, "mean_difference": -11.0, "mean_absolute_difference_as_percent_of_the_mean_size": 11.8, "mean_absolute_difference_in_changes_between_members_as_percent_of_their_mean_size": 17.5}, "LDA against r²SCAN+rVV10": {"on_each_member's_sign": {"agree": 3, "disagree": 0}, "on_each_pair's_order": {"agree": 2, "disagree": 0, "too_close_to_tell": 1}, "mean_difference": 1.43, "mean_absolute_difference_as_percent_of_the_mean_size": 10.2, "mean_absolute_difference_in_changes_between_members_as_percent_of_their_mean_size": 24.4}}}]}